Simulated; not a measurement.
{"formula": "PrSF", "space_group": "P4/nmm", "property": "effective masses", "method": {"name": "r²SCAN without spin–orbit coupling or phonons, as the bare bands' conductivity masses, averaged over each edge's carriers at 300 K", "program": "Our DFT code and BoltzTraP2 26.3.1", "known_error": "We have no test with 4f electrons in the core, and in our tests against HSE06 with spin–orbit coupling, r²SCAN's mean masses were 8% off for the electrons of 12 semiconductors and 13% off for the holes of nine, which were mostly too light."}, "notes": ["A carrier's mass is the harmonic mean over directions.", "The distance to the next band is the least at one k-point, among the states within 0.1 eV of the edge.", "Real 4f levels, which are left out, can lie within the gap, and then take the place of a band edge.", "Spin–orbit coupling splits a degenerate valence top, and can make the holes' density-of-states mass lighter.", "The remaining notes are on the crystal's structure and ground state.", "Pr is calculated as trivalent, with its 4f electrons held in the core, so their moment and levels are left out. Its PAW file is pslibrary's, regenerated with an added f projector that was set by agreement with VASP.", "The gap in r²SCAN is typically 20 to 30% too narrow, by our tests."], "structure": {"origin_choice": 2, "cell": {"a": 3.988, "c": 6.969}, "sites": [["Pr", "2c", 0.25, 0.25, 0.2285], ["S", "2c", 0.25, 0.25, 0.6495], ["F", "2a", 0.75, 0.25, 0]], "relaxed_in": "r²SCAN", "starting_structure": "a measured one from the Crystallography Open Database"}, "values": {"electron_mass_mₑ": 0.4, "electron_masses_by_direction_mₑ": {"in the ab plane": 0.31, "along c": 0.93}, "electron_density_of_states_mass_mₑ": 0.45, "effective_density_of_conduction_states_at_300_K_per_cm3": 7.5e+18, "conduction_bottom_at": "Γ", "distance_to_the_next_conduction_band_eV": 1.5, "hole_mass_mₑ": 0.69, "hole_masses_by_direction_mₑ": {"in the ab plane": 0.48, "along c": 4.9}, "hole_density_of_states_mass_mₑ": 2.1, "effective_density_of_valence_states_at_300_K_per_cm3": 7.4e+19, "valence_top_at": "Γ", "distance_to_the_next_valence_band_eV": 0.0}, "ground_state": {"method": "r²SCAN", "program": "our DFT code", "energy_above_hull_meV_per_atom": 0, "magnetic_order_without_4f_moments": "none"}, "notes_on_the_results": {"notes": ["Two bands meet at the valence top."]}, "run_times": {"this_property": ["Our DFT code, r²SCAN single point with band energies, 7 runs (6 atoms, 96 k-points): from 4 s (bands at 1 k-point) to 10 s (bands at 320 k-points) on 4 vCPUs (AMD EPYC), summing to 55 s.", "BoltzTraP2, band interpolation and Boltzmann transport (6 atoms, 4 bands, 663 irreducible k-points): 41 s on 4 vCPUs (AMD EPYC).", "Together these used 6.4 vCPU-minutes."]}}